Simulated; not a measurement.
{"formula": "Sc4FePd", "space_group": "C2/c", "property": "relaxed structure and formation energy", "method": {"name": "r²SCAN", "program": "dft", "known_error": "On magnetic metals in our tests, it missed measured formation enthalpies by 0.08 eV per atom and volumes by 2% on average. Its competing phases and elements may have used any of our builds. Put on one zero, their energies agreed within 0.13 meV per atom in nine of ten, but about one magnetic run in fifty ended in another state."}, "notes": ["A learned potential took the relaxation's first steps, and DFT finished it. No distortion of lower symmetry was looked for, except any that an order of spins or orbitals brings, so the crystal may be unstable against one.", "The hull is built from a list of measured and predicted phases of these elements, in the same method. Most of those were relaxed by a learned potential and then loosely by DFT, which in a few left the potential's cell as it was.", "In our tests the cohesive energies of 22 transition metals missed by 0.4 eV per atom on average, and a compound carries its elements' errors in proportion.", "The states at the Fermi level are averaged over about 0.1 eV.", "A label such as Sc1 counts that element's sites, in the structure's order.", "Our list of phases has no other structure of this formula, so none was compared.", "r²SCAN puts the magnetic metals Cr, Fe and Co too low in energy beside many of their compounds, so one that has been made can seem unstable, most of all where that element is among its competing phases. In our tests, the formation energies of CoSb, Co₂P, Zr₂Co, HfCo₂, FeGe, FeSi and Cr₃Si lay about 0.1 to 0.2 eV per atom above measured ones, but those of Pt's alloys with Cr or Fe (CrPt₃, FePt, FePt₃ and Fe₃Pt) lay about as far below.", "r²SCAN can give a metal moments that are too large, or that the real one lacks, and can choose the wrong order."], "structure": {"cell": {"a": 8.246, "b": 12.089, "c": 5.68, "beta": 120.36}, "sites": [["Sc", "8f", 0.1202, 0.1736, 0.093], ["Sc", "8f", 0.2076, 0.4344, 0.2957], ["Fe", "4e", 0, 0.9997, 0.25], ["Pd", "4e", 0, 0.6373, 0.25]], "relaxed_in": "r²SCAN", "before_relaxation": {"source": "a calculated one from the Alexandria database", "space_group": "C2/c", "cell": {"a": 8.221, "b": 11.932, "c": 5.699, "beta": 119.85}, "sites": [["Sc", "8f", 0.1166, 0.1732, 0.0878], ["Sc", "8f", 0.212, 0.4335, 0.3083], ["Fe", "4e", 0, 0.9979, 0.25], ["Pd", "4e", 0, 0.6353, 0.25]]}}, "values": {"formation_energy_eV_per_atom": -0.275, "energy_above_hull_meV_per_atom": 97, "cohesive_energy_eV_per_atom": 4.42, "band_gap_eV": 0.0, "states_at_fermi_level_per_eV_per_atom": 0.7, "unenhanced_sommerfeld_coefficient_mJ_per_K2_per_mol_of_atoms": 1.65, "density_g_per_cm3": 4.65, "volume_Å3_per_atom": 20.36, "magnetic_order": "antiferromagnetic", "kind_of_order_is_decided_in_this_method": true, "net_moment_μB_per_formula_unit": 0.0, "dimensions_of_bonding": 3, "is_polar": false, "nearest_neighbours_Å": {"Sc–Fe": 2.61, "Sc–Pd": 2.82}, "neighbours": {"Sc1": "2 Fe at 2.66 and 2.69 Å, 2 Pd at 2.82 and 2.84 Å and 8 Sc at 3.14 to 3.43 Å", "Sc2": "2 Fe at 2.61 and 2.67 Å, 2 Pd at 2.82 and 2.93 Å and 8 Sc at 3.14 to 3.43 Å", "Fe": "8 Sc at 2.61 to 2.69 Å and 2 Fe at 2.84 Å", "Pd": "8 Sc (4 at 2.82, 2 at 2.84 and 2 at 2.93 Å)"}, "shortest_distances_of_other_pairs_Å": {"Fe–Pd": 4.0}, "lowest_mixture_of_other_formulas": [{"formula": "Sc2Pd", "space_group": "Fd-3m", "share_of_atoms": 0.5, "formation_energy_eV_per_atom": -0.662, "structure_is_from": "the Materials Project"}, {"formula": "ScFe2", "space_group": "Fd-3m", "share_of_atoms": 0.25, "formation_energy_eV_per_atom": -0.164, "structure_is_from": "the Materials Project"}, {"formula": "Sc", "share_of_atoms": 0.25}], "energy_above_that_mixture_meV_per_atom": 97}, "notes_on_the_results": {"notes": ["The formation energy is relative to hcp Sc (ferromagnetic in r²SCAN, unlike the real metal; the moments lower that metal by about 40 meV per Sc atom), ferromagnetic bcc Fe and fcc Pd (ferromagnetic in r²SCAN, unlike the real metal; the moments lower that metal by about 10 meV per Pd atom)."]}, "run_times": {"relaxation_and_ground_state": ["The learned potential PET-OMat, first guess at the structure, which DFT may not use (12 atoms): 12 s on 4 vCPUs (AMD EPYC).", "r²SCAN single point, 2 runs (12 atoms): 26 s (45 k-points, spin-polarised) and 27 s (192 k-points, light settings) on 4 vCPUs (AMD EPYC).", "r²SCAN single point, 21 runs (spin-polarised): from 16 s (12 atoms, 192 k-points, light settings) to 2.6 min (48 atoms, 64 k-points, light settings) on 16 vCPUs (AMD EPYC), summing to 17 min.", "r²SCAN relaxation, 2 runs (spin-polarised, 6 steps): 40 s (12 atoms, 175 k-points) and 57 s (24 atoms, 90 k-points) on 16 vCPUs (AMD EPYC).", "r²SCAN single point, 4 runs (12 atoms, spin-polarised, light settings): from 31 s (160 k-points) to 56 s (192 k-points) on 16 vCPUs (AMD EPYC), summing to 2.7 min.", "r²SCAN single point with band energies (24 atoms, 180 k-points, bands at 160 k-points, spin-polarised): 3.4 min on 16 vCPUs (AMD EPYC).", "Together these used 6.6 vCPU-hours."]}}